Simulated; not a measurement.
{"formula": "In4(P2S6)3", "space_group": "P2_1/c", "property": "the gap in a hybrid that is tuned to an exact condition in this crystal", "method": {"name": "an optimally tuned hybrid, starting from the crystal as relaxed in r²SCAN+rVV10", "program": "Our DFT code; Quantum ESPRESSO 7.5 and the patched development version 8.0dev_s227 for the tuning; Wannier90 4.0.3", "run_in": "an optimally tuned hybrid with spin–orbit coupling", "in_general": "It is a PBE-based variant of Wing et al.'s hybrid (arXiv:2012.03278). Exact exchange has a share 1/ε∞ at long range. At short range it is tuned until removing an electron from a valence Wannier function costs its level's depth. Elements beyond Ni bring spin–orbit coupling. On 16 simple solids' measured cells, ours missed measured gaps by 0.13 eV on average, 0.4 at worst, allowing for omitted zero-point motion. Quantum ESPRESSO gives the energies, Wannier90 the function, pydefect the images' term and our DFT code the bands. Our own scripts find the share and the function's level and spread, and take spin–orbit coupling and off-mesh edges from a simpler hybrid.", "caveats": ["With r²SCAN's permittivity in place of a hybrid's, this version's gaps lay 0.1 eV under the published method's on average in 16 solids, and 0.3 eV under at most."]}, "notes": ["The crystal as relaxed in r²SCAN+rVV10 was calculated, with no atom moved, in a hybrid based on PBE whose share of exact exchange changes smoothly with the distance between electrons, from one value to another, and is half-way at 1.3 Å. That distance, set by a range parameter of 0.2 per bohr, is held fixed. Quantum ESPRESSO and Wannier90 tuned the share, and our DFT code gave the bands.", "The share at short range was tuned on a Wannier function of the topmost isolated valence bands (27 per formula unit), the one whose mean level was highest in a first trial. Its centre is at S, and its spread is 2.13 Å².", "Its formula, as written here, counts as 2 formula units."], "structure": {"cell": {"a": 6.854, "b": 10.537, "c": 18.248, "beta": 107.34}, "sites": [["In", "4e", 0.0004, 0.1497, 0.3242], ["In", "4e", 0.002, 0.179, 0.0107], ["P", "4e", 0.1691, 0.0085, 0.8533], ["P", "4e", 0.1711, 0.5129, 0.6861], ["P", "4e", 0.1704, 0.0035, 0.516], ["S", "4e", 0.2463, 0.5057, 0.584], ["S", "4e", 0.2469, 0.5107, 0.9184], ["S", "4e", 0.2465, 0.1739, 0.9158], ["S", "4e", 0.2538, 0.0183, 0.7571], ["S", "4e", 0.2517, 0.6579, 0.0818], ["S", "4e", 0.2587, 0.6523, 0.4136], ["S", "4e", 0.2581, 0.6734, 0.7459], ["S", "4e", 0.2601, 0.1487, 0.2448], ["S", "4e", 0.2606, 0.1554, 0.5851]], "relaxed_in": "r²SCAN+rVV10", "starting_structure": "a measured one from the Crystallography Open Database"}, "values": {"band_gap_by_the_optimally_tuned_hybrid_in_eV": 3.03, "excess_of_the_least_direct_gap_over_the_band_gap_by_the_optimally_tuned_hybrid_in_eV": 0.09, "tuned_share_of_exact_exchange_at_short_range_in_%": 29.6, "spread_of_the_Wannier_function_that_it's_tuned_on_in_Å²": 2.13}, "notes_on_the_results": {"notes": ["At long range the share is 17.2%, the inverse of the electronic permittivity, which by perturbation theory in r²SCAN is 5.83, the mean of the principal values 4.39, 6.53 and 6.56.", "In exact theory, taking an electron out of the highest filled level costs just that level's depth. A solid's bands are too spread out to show whether a hybrid obeys this, so it is asked of the function. In a cell of 112 atoms, with 0.25 eV added for the hole's periodic images, taking the electron out cost 0.06 eV more than the depth at a share of 27%, and 0.03 eV less than the depth at a share of 31%. A straight line through those gives the tuned share, 29.6%. An error of a tenth in the images' term would move that by 1.2 points.", "Band gap in the tuned hybrid, with spin–orbit coupling: 3.03 eV, indirect, from the zone-boundary point k = (0.5, 0, 0) to Γ. The least direct gap is 3.12 eV, at Γ. Without the coupling the band gap is the same. Here k is in the reciprocal axes of the conventional cell."]}, "run_times": {"this_calculation": ["Our DFT code, r²SCAN DFPT permittivity and Born charges with their ground state (56 atoms, 16 k-points, further k-points of its own for the field's response): 4.5 min on 16 vCPUs (AMD EPYC).", "pydefect, image-charge correction: 2 s on 4 vCPUs (AMD EPYC).", "Our DFT code, PBE0 single point with band energies (56 atoms, 4 k-points, bands at 7 k-points): 9.5 min on 32 vCPUs (AMD EPYC).", "Our DFT code, range-separated hybrid single point (56 atoms, 4 k-points): 6.5 min on 32 vCPUs (Intel Xeon).", "Our DFT code, r²SCAN+SOC single point with band energies (56 atoms, 6 k-points, with a search for the band edges over many further k-points): 67 s on 16 vCPUs (AMD EPYC).", "Our DFT code, PBE0+SOC single point with band energies (56 atoms, 4 k-points, bands at 2 k-points): 59 min on 32 vCPUs (AMD EPYC)."]}}